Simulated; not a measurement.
{"formula": "CuBSeS", "space_group": "Cc", "property": "phonon-limited carrier mobility", "of": {"carriers": "electrons"}, "method": {"name": "Iterated Boltzmann equation with all phonons and electron–phonon matrix elements in PBEsol at the structure given, dipoles and quadrupoles included, on bands that our own script fitted to HSE06's, with spin–orbit coupling in the bands but not in the permittivities", "program": "ABINIT 10.8.3, and our DFT code for HSE06's bands", "known_error": "It leaves out defects, dopants and two-phonon scattering, and in our tests on ten mobilities it gave 0.7 to 3.2 times the measured value, and typically 1.7 times."}, "notes": ["The conductivity mass is the harmonic mean over three axes.", "Values without an axis are means over directions.", "The acoustic phonons' share is that of the resistivity's mean over directions, on the coarser mesh of wavevectors.", "The remaining notes are on the crystal's structure and ground state.", "r²SCAN puts Cu's and Ag's filled d levels too high, so such a compound's gap is typically 0.6 to 1.1 eV too narrow, and can close."], "caution": "Some of these results are doubtful; see the notes after them.", "structure": {"cell": {"a": 7.272, "b": 7.271, "c": 5.847, "beta": 127.09}, "sites": [["Cu", "4a", 0, 0.1372, 0], ["B", "4a", 0.0228, 0.385, 0.5012], ["Se", "4a", 0.1649, 0.1478, 0.7501], ["S", "4a", 0.1161, 0.4019, 0.2517]], "relaxed_in": "r²SCAN", "starting_structure": "a calculated one from the Open Quantum Materials Database"}, "values": {"drift_mobility_300K_cm2_per_V_s": 740, "principal_drift_mobility_300K_cm2_per_V_s": [550, 810, 850], "weighted_mobility_300K_cm2_per_V_s": 200, "diffusion_coefficient_300K_cm2_per_s": 19, "momentum_relaxation_time_300K_fs": 170, "acoustic_branches_share_of_resistance_to_nearest_5_percent": 30, "conductivity_mass_300K_in_electron_masses": 0.42, "principal_conductivity_mass_300K_in_electron_masses": [0.36, 0.36, 0.62], "density_of_states_mass_of_all_valleys_300K_in_electron_masses": 0.42, "effective_density_of_states_300K_1e19_per_cm3": 0.68, "modelled_seebeck_coefficient_at_1e18_per_cm3_300K_microvolt_per_K": -340, "modelled_highest_power_factor_300K_microwatt_per_cm_K2": 24, "electronic_permittivity": 7.9, "static_permittivity": 9.0, "highest_phonon_energy_meV": 81}, "ground_state": {"method": "r²SCAN", "program": "our DFT code", "energy_above_hull_meV_per_atom": 35, "magnetic_order": "none"}, "notes_on_the_results": {"notes": ["Se and S are ordered here on sites with like surroundings, over which a real sample may mix them at random. The mobility is the ordered model's. Order can split the bands' edges, and scattering by disorder is left out, so the disordered alloy's may be several times lower.", "The electrons lie in one valley at Γ. The band's next minimum is 0.33 eV further from the gap, in four valleys near k = (0.25, 0.25, 0.37) in the cell's reciprocal vectors. The valleys' places and number are PBEsol's.", "The permittivities are PBEsol's, with its gap widened by 1.07 eV, as much as HSE06 widens it between PBEsol's edges. 1/ε∞ − 1/ε₀, together with the polar phonons' energy, sets how strongly those of long wavelength scatter. At shorter wavelengths the scattering keeps more of PBEsol's own screening.", "The Seebeck coefficient and the power factor are from a model with these carriers alone, in which the conductivity is a power of the energy, fitted to the Boltzmann equation's solution. The power factor is the highest within the doping that the model covers, at about 8 × 10¹⁸ per cm³. The model leaves out scattering by dopants, screening by their carriers, and phonon drag. In our tests on 19 samples of seven crystals, within the doping that it covers, it gave 0.3 to 1.4 times the measured Seebeck coefficients, and typically 0.8 times. It gave 1.2 to 6 times four measured power factors. With a third as many wavevectors the power factor is 12% higher.", "With PBEsol's own bands (conductivity mass 0.46 mₑ) and electronic permittivity (9.4), the mobility would be about the same. With a third as many wavevectors for the carriers, the mobility is 14% higher, so a finer mesh would probably lower it further. That is for the mean. The coarser mesh gives principal values of 610, 940 and 970."]}, "run_times": {"this_property": ["ABINIT, PBEsol search for band valleys with its ground state (8 atoms, bands with spin–orbit coupling): 79 min on 32 vCPUs (AMD EPYC).", "ABINIT, PBEsol DFPT electron–phonon coupling with its ground state and iterative Boltzmann mobilities (8 atoms, 3×3×3 q-mesh, k-meshes up to 48×48×38 near the band edge, bands with spin–orbit coupling): 4.2 h on 60 vCPUs (AMD EPYC)."]}}